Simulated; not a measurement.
{"molecule": "GaOCl", "what": "The cross section and rate for the ionisation of chlorooxogallium by electrons, with its polarisability, in the gas", "formula": "ClGaO", "about": "Each species is calculated as one molecule in vacuum, in its lowest form found. Molecules are chosen to fill series, and some have never been made.", "series": ["The ions of MOCl, in the gas", "The ions of Ga(O)X, in the gas"], "method": {"structure": "The lowest form found of the neutral, a singlet, from starts that the learned potential OrbMol-v2 proposed. It was relaxed in ωB97X-D3(BJ), in PySCF.", "cross_section": "The binary-encounter-Bethe (BEB) model of Kim and Rudd (Phys. Rev. A 50, 3954), a formula with no fitted constant, on the binding and kinetic energies of Hartree–Fock orbitals from PySCF 2.15.1. Those are in def2-TZVP. The level with the largest share (99%) of the orbital that ωB97X-D3(BJ)'s ion lacks is moved to ωB97M-V's vertical ionisation energy, as is any that lies above that, and the others keep Hartree–Fock's energies, which are often too deep. The rates depend strongly on those levels, so they're rougher than the peak. It's the total over all the ions that a collision gives, but leaves out excitation followed by autoionisation. Orbitals of like energies are listed together. Atoms beyond Ne have that basis uncontracted, and SBKJC core potentials, after Huo and Kim (Chem. Phys. Lett. 319, 576). Ionisation from those cores is left out.", "on_G₀W₀'s_levels": "The same sum, on ωB97X-D3(BJ)'s orbitals in that basis, with their binding energies from PySCF's G₀W₀ (density-fitted, by analytic continuation), and with no level moved. Each estimates a band of the photoelectron spectrum, without spin–orbit coupling, though beyond about 20 eV a real band often breaks up into satellites. Levels that DFT puts deeper than 40 eV only keep DFT's energies, and are marked so. A level's make-up is Löwdin's, in the free atoms' orbitals.", "dipole_and_polarisability": "ωB97M-V without its VV10 term, in PySCF, with all electrons in x2c-TZVPPall and diffuse functions. The polarisability is the electronic part alone, from the dipole in small static fields."}, "checks_against_measurements": ["On 13 measured peak cross sections of main-group molecules (etchants, CO2 and halides of Si, Ga, Ge and Sn), BEB on Hartree–Fock's levels is off by a mean of 1.54 Å² (20.6%), and it misses the limits that were set beforehand (20% in values, 50% in their differences, and 85% of those with the right sign). Its mean signed error is -9.8%, and its largest is 3.71 Å². Its differences between related molecules are 38% off, and 10 of the 11 that are clearly not zero have the right sign. On those 13, BEB on G₀W₀'s levels is off by 22.7%, and misses the limits too. On 7 more (alcohols, oxides of nitrogen and C2H2), which are too few to judge, the two are off by 12.5% and 20.6%, or 16.1% and 19.5% with a rough value for SiMe4.", "The rates, and the cross sections away from the peak, aren't checked.", "On 240 measured photoelectron bands up to 20 eV, of 50 small closed-shell molecules with no metal (matched in order), G₀W₀ is off by a mean of 0.24 eV (1.6%) and at most 1.0 eV, which passes the limit of 3% that was set beforehand. On 58 measured first bands of closed shells, many with heavy atoms, G₀W₀ is off by a mean of 0.15 eV (1.3%) and at most 0.5 eV, which passes the limit of 3% that was set beforehand. Radicals' aren't checked.", "On 16 measured polarisabilities (of hydrides, halides, three metallocenes and OsO4), ωB97M-V is off by a mean of 0.31 Å³ (3.6%), which passes the limit of 6% that was set beforehand, as do its trends. It had no case like this one, so this counts as unchecked."], "vertical_ionisation_energy_eV": {"ωB97M-V": 10.24, "PBE0-D3(BJ)": 10.2, "r²SCAN-D4": 10.33, "B2GP-PLYP-D3(BJ)": 10.48, "CCSD(T)": 10.53}, "Hartree–Fock_orbitals_[binding_eV,kinetic_eV,electrons]": [[11.7, 57.6, 4, "moved to the ionisation energy"], [12.8, 53.3, 2], [14.3, 23.9, 4], [16.7, 27.9, 2], [30.3, 109.1, 2], [31.4, 93.5, 2], [33.8, 352.4, 8], [35.1, 235.2, 2], [125.0, 166.7, 6], [180.9, 88.6, 2], [558.2, 794.7, 2]], "BEB_cross_section_Å²": {"12 eV": 0.302, "15 eV": 1.02, "20 eV": 2.7, "30 eV": 4.93, "50 eV": 6.85, "70 eV": 7.37, "100 eV": 7.32, "200 eV": 6.1, "500 eV": 3.84, "1000 eV": 2.43}, "its_peak": {"eV": 80, "Å²": 7.42}, "BEB_rate_coefficient_for_Maxwellian_electrons_m³_per_s": {"kT = 2 eV": {"value": 1.7e-16, "with_the_methods'_highest_and_lowest_ionisation_energies": [1.4e-16, 1.7e-16]}, "kT = 3 eV": {"value": 1.4e-15, "with_the_methods'_highest_and_lowest_ionisation_energies": [1.3e-15, 1.4e-15]}, "kT = 5 eV": {"value": 9.5e-15, "with_the_methods'_highest_and_lowest_ionisation_energies": [9e-15, 9.6e-15]}, "kT = 10 eV": {"value": 5e-14, "with_the_methods'_highest_and_lowest_ionisation_energies": [4.8e-14, 5e-14]}}, "on_G₀W₀'s_levels": {"G₀W₀_levels_[binding_eV,kinetic_eV,electrons,make-up]": [[10.6, 59.7, 4, "85% O 2p"], [12.2, 55.1, 2, "67% O 2p"], [13.5, 24.6, 4, "91% Cl 3p"], [15.9, 29.8, 2, "63% Cl 3p, 22% Ga 4s"], [25.6, 238.0, 2, "55% Ga 3d, 26% O 2s"], [26.5, 30.6, 2, "65% Cl 3s"], [28.3, 354.1, 8, "100% Ga 3d"], [29.5, 170.5, 2, "43% Ga 3d, 39% O 2s"], [107.0, 165.6, 6, "100% Ga 3p", "DFT's"], [157.8, 87.9, 2, "99% Ga 3s", "DFT's"], [522.2, 794.0, 2, "100% O 1s", "DFT's"]], "BEB_cross_section_Å²": {"12 eV": 0.225, "15 eV": 1.07, "20 eV": 2.84, "30 eV": 5.17, "50 eV": 7.27, "70 eV": 7.83, "100 eV": 7.77, "200 eV": 6.5, "500 eV": 4.11, "1000 eV": 2.61}, "its_peak": {"eV": 80, "Å²": 7.88}, "BEB_rate_coefficient_for_Maxwellian_electrons_m³_per_s": {"kT = 2 eV": 1.6e-16, "kT = 3 eV": 1.4e-15, "kT = 5 eV": 9.8e-15, "kT = 10 eV": 5.2e-14}, "agreement": "Its first level, at 10.55 eV, is 3% above ωB97M-V's vertical ionisation energy. Its peak is 6% above that on Hartree–Fock's levels, and its rate at kT = 3 eV is within 1% of theirs."}, "in_ωB97M-V": {"dipole_moment_D": 3.65, "mean_polarisability_Å³": 6.64}, "atoms_in_ωB97X-D3(BJ)_Å": "Ga 0.000 0.000 0.000; O 1.534 -0.141 0.564; Cl -1.941 0.179 -0.713", "run_times": ["ωB97X-D3(BJ) relaxations of a neutral species, with its vibrations, and its single points in four functionals and with spin–orbit coupling, and its ions at that structure, its Hartree–Fock orbitals and its dipole in small fields, in PySCF (3 atoms): 150 s on 4 vCPUs (AMD EPYC).", "ωB97X-D3(BJ) single points of a neutral and its cation, with the neutral's Hartree–Fock orbitals and G0W0 levels, in PySCF (3 atoms): 24 s on 4 vCPUs (AMD EPYC)."]}